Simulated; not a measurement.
{"formula": "La2CrN3", "space_group": "Immm", "property": "band gap", "method": {"name": "HSE06, without phonons or spin–orbit coupling", "program": "dft", "known_error": "In our tests HSE06 left no gap in two magnets that are measured to have one of about 1 eV or more."}, "notes": ["The calculation keeps the crystal's symmetry, so it could miss a gap that needs orbitals or charges to order, or atoms to pair.", "The remaining notes are on the crystal's structure and ground state.", "r²SCAN can give a metal moments that are too large, or that the real one lacks, and can choose the wrong order."], "caution": "The crystal's structure or ground state is in some doubt; see the notes after the results.", "structure": {"cell": {"a": 3.661, "b": 3.81, "c": 13.162}, "sites": [["La", "4i", 0, 0, 0.349], ["Cr", "2a", 0, 0, 0], ["N", "2d", 0.5, 0, 0.5], ["N", "4i", 0, 0, 0.16]], "relaxed_in": "r²SCAN", "starting_structure": "a guess, made by putting other elements into another crystal's structure, and relaxing or resizing it with learned potentials"}, "values": {"band_gap_eV": 0.0}, "ground_state": {"method": "r²SCAN", "program": "dft", "energy_above_hull_meV_per_atom": 43, "band_gap_eV": 0.0, "magnetic_order": "antiferromagnetic"}, "notes_on_the_results": {"notes": ["The remaining notes are on the crystal's structure and ground state.", "Another structure of this formula, one from Alexandria in space group Cmce, lies 23 meV per atom below the crystal."]}, "run_times": {"this_property": ["HSE06 single point with band energies (12 atoms, 96 k-points, bands at 8 k-points, spin-polarised): 52 s on 16 vCPUs (AMD EPYC).", "PBEsol+U single point, 2 runs (12 atoms, 16 k-points, spin-polarised): 6 to 8 s each on 4 vCPUs.", "PBEsol+U search for the lowest filling of the orbitals (12 atoms, 16 k-points, spin-polarised, light settings): 9 s on 4 vCPUs (AMD EPYC).", "HSE06 single point (12 atoms, 96 k-points, spin-polarised): 24 s on 16 vCPUs (AMD EPYC).", "Together these used 22 vCPU-minutes."]}}